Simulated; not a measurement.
{"formula": "C5H3AgO3", "space_group": "P2_1/c", "property": "Bader charges", "method": {"name": "r²SCAN+rVV10, with Bader's analysis of the density", "program": "our DFT code", "known_error": "In our tests on over 100 crystals, our DFT code's and VASP's mean charges of an element differed by 0.01 e in the median, and by about 0.3 e at most, in perchlorates, where our DFT code's match a calculation with all the electrons."}, "notes": ["Sites are numbered by element in the order of the structure's list, and are given only where an element's atoms differ by 0.05 e or more.", "A Bader charge is not an oxidation state: in a salt it's usually smaller, and in an alloy it also counts how the atoms share the space.", "Our own script averages the atoms' charges, and gives any maximum of the density on a bond between two like atoms of a non-metal or metalloid to those atoms.", "The remaining notes are on the crystal's structure and ground state.", "r²SCAN+rVV10 puts Cu's and Ag's filled d levels too high, so such a compound's gap is typically 0.6 to 1.1 eV too narrow, and can close."], "structure": {"cell": {"a": 5.621, "b": 16.903, "c": 6.39, "beta": 125.81}, "sites": [["Ag", "4e", 0.1967, 0.0023, 0.3606], ["H", "4e", -0.0132, 0.7176, 0.881], ["H", "4e", 0.1372, 0.1295, 0.0479], ["H", "4e", 0.4601, 0.2113, 0.503], ["C", "4e", 0.1877, 0.6918, 0.0413], ["C", "4e", 0.3671, 0.1447, 0.1577], ["C", "4e", 0.4436, 0.6251, 0.4028], ["C", "4e", 0.4734, 0.5782, 0.6094], ["C", "4e", 0.4659, 0.6877, 0.1067], ["O", "4e", 0.1701, 0.6543, 0.2186], ["O", "4e", 0.2395, 0.5631, 0.5877], ["O", "4e", 0.271, 0.0562, 0.7085]], "relaxed_in": "r²SCAN+rVV10", "starting_structure": "a measured one from the Crystallography Open Database"}, "values": {"mean_charges_e": {"Ag": 0.69, "H": 0.12, "C": 0.51, "O": -1.2}, "charges_of_unlike_sites_e": {"H1": 0.12, "H2": 0.16, "H3": 0.09, "C1": 0.44, "C2": -0.04, "C3": 0.42, "C4": 1.73, "C5": -0.01, "O1": -1.15, "O2": -1.23, "O3": -1.22}, "mean_basin_volumes_Å3": {"Ag": 19.2, "H": 5.8, "C": 9.2, "O": 13.5}}, "ground_state": {"method": "r²SCAN+rVV10", "program": "our DFT code", "energy_above_hull_meV_per_atom": 294, "magnetic_order": "none"}, "notes_on_the_results": {"notes": ["The remaining notes are on the crystal's structure and ground state.", "Its volume ends 6% smaller than in the measured structure from which it began. The calculation leaves out thermal and zero-point expansion."]}, "run_times": {"this_property": ["Our DFT code, r²SCAN+rVV10 single point with Bader charges (48 atoms, 88 k-points): 31 s on 16 vCPUs (AMD EPYC)."]}}